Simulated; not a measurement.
{"formula": "C16H18N2", "space_group": "P-1", "property": "orbital make-up of the electronic states", "method": {"name": "r²SCAN+rVV10, with Löwdin's projections of the states", "program": "our DFT code", "known_error": "In our tests on 61 crystals, our DFT code and VASP agreed within 0.05 eV on a centre and 1 point on a share nine times in ten, but another choice of orbitals often changes a share by 10 to 60% of itself, and typically moves a centre by 0.1 eV, or by 0.3 for an early metal's d and 0.7 for a metal's p."}, "notes": ["Our DFT code projects the states on free atoms' orbitals, made orthogonal by Löwdin's method, and our own script averages over energy, so counts and shares are approximate.", "A shell's centre is the mean energy of the middle 80% of its filled states, over all its element's atoms, and its marks are the means around their 10% and 90% points. Its count includes its share of the bonds, so a formally empty shell has one too.", "What a shell has below the lowest energy that is counted, as in the 2s bands of N, O and F, is left out, so its count can be short.", "Energies are from the valence-band top, and states are counted down to −12 eV. A shell may have gaps between its marks, so its centre is a mean and needn't be a level. Weight in a distant band can pull a mark far out, and the centre too.", "The shares of the highest filled and the lowest empty state are means over any states that are degenerate with them. Those within 0.3 eV can differ, since a flatter band nearby can outweigh that state.", "The rest of the states lies in shells that aren't named, such as most elements' outer s, or in no orbital, as between the atoms.", "The remaining notes are on the crystal's structure and ground state.", "In a crystal of molecules, the gap in r²SCAN+rVV10 was typically 35 to 45% narrower than by G₀W₀ in our tests."], "structure": {"cell": {"a": 6.814, "b": 6.96, "c": 7.226, "alpha": 67.26, "beta": 74.44, "gamma": 79.53}, "sites": [["C", "2i", 0.058, 0.3692, 0.2396], ["C", "2i", 0.0816, 0.1874, 0.1917], ["C", "2i", 0.0809, 0.9361, 0.7366], ["C", "2i", 0.1283, 0.5802, 0.6414], ["C", "2i", 0.2317, 0.5032, 0.1671], ["C", "2i", 0.2659, 0.8854, 0.6166], ["C", "2i", 0.2799, 0.1262, 0.0688], ["C", "2i", 0.289, 0.7052, 0.5681], ["H", "2i", 0.0664, 0.077, 0.7714], ["H", "2i", 0.1461, 0.4399, 0.6045], ["H", "2i", 0.188, 0.6406, 0.2113], ["H", "2i", 0.271, -0.015, 0.0416], ["H", "2i", 0.2848, 0.5551, 0], ["H", "2i", 0.3241, 0.2498, 0.9194], ["H", "2i", 0.3626, 0.4156, 0.2334], ["H", "2i", 0.4038, 0.0965, 0.1489], ["H", "2i", 0.4312, 0.6679, 0.4723], ["N", "2i", 0.4163, 0.025, 0.5525]], "relaxed_in": "r²SCAN+rVV10", "starting_structure": "a measured one from the Crystallography Open Database"}, "values": {"filled_shells": {"C 2p": {"electrons_per_atom": 2.9, "centre_eV": -4.74, "lower_mark_eV": -8.7, "upper_mark_eV": -1.3}, "H 1s": {"electrons_per_atom": 0.7, "centre_eV": -5.22, "lower_mark_eV": -9.2, "upper_mark_eV": -3.0}, "N 2p": {"electrons_per_atom": 3.2, "centre_eV": -4.15, "lower_mark_eV": -8.3, "upper_mark_eV": -0.2}}, "shares_within_0.3_eV_of_the_valence_band_top_percent": {"N 2p": 48, "C 2p": 37, "H 1s": 3, "the rest": 13}, "shares_within_0.3_eV_of_the_conduction_band_bottom_percent": {"N 2p": 48, "C 2p": 47, "H 1s": 3, "the rest": 3}, "shares_of_the_highest_filled_state_percent": {"C 2p": 81, "N 2p": 13, "H 1s": 4, "the rest": 2}, "shares_of_the_lowest_empty_state_percent": {"N 2p": 50, "C 2p": 46, "H 1s": 2, "the rest": 3}}, "ground_state": {"method": "r²SCAN+rVV10", "program": "our DFT code", "energy_above_hull_meV_per_atom": 156, "magnetic_order": "none"}, "notes_on_the_results": {"notes": ["The remaining notes are on the crystal's structure and ground state.", "Its volume ends 9% smaller and its cell's c ends 6% shorter than in the measured structure from which it began. The calculation leaves out thermal and zero-point expansion."]}, "run_times": {"this_property": ["Our DFT code, r²SCAN+rVV10 single point with density of states (36 atoms, 4×4×4 k-mesh, 9×9×9 k-mesh for the density of states): 56 s on 16 vCPUs (AMD EPYC)."]}}